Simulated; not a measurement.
{"what": "One Ar atom of 15 eV hits bare W(110), along the normal, as an ion from a plasma would", "aimed_at": "a point 0.1 Å from the highest W atom", "series": "Other records change one of the energy, the projectile, the angle, the aim and the surface.", "method": "Born–Oppenheimer dynamics on r²SCAN forces from plane-wave PAW DFT in VASP, at a cutoff of 400 eV, with the PAW files W_sv_GW and Ar_GW, the Γ point, Gaussian smearing of 0.2 eV and no dipole correction. Our script moved the atoms by velocity Verlet, with a varying time step. The slab was relaxed in r²SCAN, to forces of 0.03 eV/Å, and starts at rest, with no thermal or zero-point motion. The Ar arrives as a neutral atom with 15 eV far from the surface, and stands for an ion that has been neutralised on its way in. The atoms at the slab's back are on weak springs, with friction and a mass of at least 16 daltons, so that they take up the shock as a deep solid would. Atoms over 5.4 Å to the side of the first contact have a weaker friction, which takes up what would have spread sideways, unless the projectile has touched them or they're off their sites. Spin-polarised states are tried as atoms come loose, but only for H and for those with two or more unpaired electrons when free, and not always for fast ones, which can be taken out from 1 Å beyond a bond's length. If a trial's state is lower, and the atom or group that gains the moment is loose, that gets the difference back as motion, having been pulled back by too high a state. Otherwise the difference is lost. Whatever comes clear of the slab is taken out of the cell, and its energy is corrected for the rest of its way by calculating it and the slab apart. The run ends 60 fs after the last atom had 1 eV or was on its way out, or at a limit of time or steps. It goes on for up to 510 fs after the hardest collision while a halogen, or a projectile heavier than He, is driven in and most of the energy is potential, since it may then rebound. If a bond has changed, an atom other than H is over 2 Å from its place, or the slab has gained or lost an atom, it's then relaxed with its back held, which is a sudden quench.", "surface": "The slab was cut from the bulk crystal, with 5 atomic layers. The lowest 2 are held at the bulk's places. For this impact it was repeated sideways, to 2.17 times the area. The cell is W₁₃₀, over 184 Å², and 8.9 Å thick. Here only 26 atoms count as its back, and the rest are free.", "known_errors": "This is one trajectory, and no yield or mean. The first collision changes smoothly with the aim and the energy, but what leaves and what damage stays can change wholly with a shift of a few tenths of an Å, as a real surface's vibrations would bring. The surface is undamaged, where one under a plasma is soon disordered. The electrons stay in their ground state, so an ion's neutralisation energy and any heating of the electrons are left out. The usual cells' sizes and frictions were tested with the learned potential NEP89 and a ZBL repulsion, on 780 impacts of Ar at 25 to 75 eV on 13 surfaces, against cells of about 800 to 1,500 atoms, which for the amorphous ones were wider but no deeper. The projectile's fate was the same in 97%, and the energy that it kept differed by a mean 0.4% of the impact's. Where either cell lost an atom off its top, both lost as many in about 70%. The counts of broken bonds differed by 28% of their mean. In r²SCAN this method passed our check against measured scattering and trapping of noble gases on Pt and W, which doesn't test damage or sputtering. For Xe of 4 to 14 eV on Pt(111), the 89 of 96 trajectories that left at the measured angles lost a mean 47% of their energy, against 53% measured at 800 K (Rettner, Barker and Bethune, Phys. Rev. Lett. 67, 2183 (1991), read off a later replot). Their mean error was 11% of the loss, and 34% of its larger changes, of which 94% had the right sign. That met the mark that we had set beforehand. Of He atoms of 8, 15 and 25 eV on W(100), in a narrower cell of 64 atoms with the c(2×2) reconstruction, 0 of 32, 4 of 32, 9 of 32 weren't reflected, which a thin slab and a short run overstate, against 1%, 6%, 20% measured (van Gorkum and Kornelsen, Radiat. Eff. 52, 25 (1980)). That met the mark that we had set beforehand.", "depths": "Depths count down from the host's top, which is the highest atom of its own elements in the slab at rest, outside any loose molecule, and are negative above that. Bonds are judged by distance.", "first_atoms_near_the_line_of_flight_in_r²SCAN": [{"atom": "W", "depth_Å": 0.0, "off_the_line_by_Å": 0.1, "bonded_to": "10 W", "its_shortest_bond_Å": 2.67, "Bader_charge_e": -0.06}, {"atom": "W", "depth_Å": 2.15, "off_the_line_by_Å": 1.48, "bonded_to": "14 W", "its_shortest_bond_Å": 2.67, "Bader_charge_e": 0.05}, {"atom": "W", "depth_Å": 2.15, "off_the_line_by_Å": 1.68, "bonded_to": "14 W", "its_shortest_bond_Å": 2.67, "Bader_charge_e": 0.05}, {"atom": "W", "depth_Å": 4.4, "off_the_line_by_Å": 0.1, "bonded_to": "14 W", "its_shortest_bond_Å": 2.74, "Bader_charge_e": 0.01}], "outcome_in_r²SCAN": "The Ar is reflected, and keeps 8.09 eV (53.9% of its energy). Nothing else leaves within 169 fs. No bond is left broken or new.", "the_trajectory_in_r²SCAN": {"fs": 169, "steps": 60, "the_projectile's_greatest_depth_Å": -1.59, "its_closest_approaches_Å": {"W": 1.65}, "what_came_clear": [{"what": "Ar", "through": "the top", "clear_after_fs": 80, "kinetic_energy_far_away_eV": 8.09, "degrees_from_the_normal": 6, "turned_by_degrees": 174, "cost_of_the_rest_of_its_way_when_taken_out_eV": 0.03}], "greatest_kinetic_energy_of_one_of_the_slab's_atoms_eV": {"W": {"in_the_trajectory": 6.08, "from_a_head-on_collision_of_two_free_atoms": 8.8}}, "where_the_energy_is_at_the_end_eV": {"the_motion_of_all_that_left": 8.09, "the_motion_of_all_that_stayed": 3.02, "potential_energy": 3.96, "taken_up_by_friction": 0.07, "lost_by_the_total's_error": -0.14}, "some_steps": {"columns": ["fs", "the projectile's depth, Å", "its kinetic energy, eV", "its nearest atom, Å", "the slab's kinetic energy, eV", "the potential energy, eV"], "rows": [[1.3, -4.29, 15.02, "W 4.29", 0.0, -0.03], [8.9, -3.64, 15.0, "W 3.64", 0.0, -0.03], [16.6, -2.99, 14.9, "W 2.99", 0.0, 0.08], [24.3, -2.34, 14.08, "W 2.34", 0.0, 0.88], [34.8, -1.63, 2.19, "W 1.67", 0.87, 12.02], [36.4, -1.6, 0.41, "W 1.65", 1.67, 13.02], [51.0, -2.16, 7.29, "W 2.55", 5.93, 1.86], [61.7, -2.81, 7.96, "W 3.44", 4.13, 3.0], [72.2, -3.46, 8.11, "W 4.26", 2.75, 4.25], [115.2, null, null, null, 2.09, 4.94], [157.2, null, null, null, 2.68, 4.33]]}}, "the_hardest_collision": {"about": "The step with the greatest force on the projectile, before anything had left. Its potential energy counts from the slab at rest and the projectile far away, and is a single point in each method on r²SCAN's structures. ", "fs": 36.4, "depth_Å": -1.6, "nearest_atom": "W", "distance_Å": 1.65, "r²SCAN_force_eV_per_Å": 48.8, "the_projectile's_kinetic_energy_eV": 0.41, "potential_energy_eV": {"r²SCAN": 13.02, "r²SCAN+rVV10": 12.82, "PBEsol": 12.28, "RPBE": 13.64}, "the_methods'_spread": "1.36 eV, which is 9% of the impact's energy"}, "starting_structure": {"about": "36 atoms at and beneath the first contact, relaxed in r²SCAN. All places are in Cartesian Å, with x and y from the aim, and z from the host's top. The line of flight crosses x = y = 0 at z = 0.00.", "cell": [[8.579, -10.784, 0.0], [13.821, 4.044, 0.0], [0.0, 0.0, 22.9]], "atoms": ["W -0.09 -0.03 0.00", "W 2.29 -1.38 0.00", "W 0.38 2.66 0.00", "W -0.57 -2.73 0.00", "W -2.48 1.31 0.00", "W 2.77 1.31 0.00", "W -2.95 -1.38 0.00", "W 1.81 -4.08 0.00", "W -2.00 4.01 0.00", "W 5.15 -0.03 0.00", "W 3.24 4.01 0.00", "W -3.43 -4.08 0.00", "W -5.34 -0.03 0.00", "W 4.67 -2.73 0.00", "W 0.86 5.36 0.00", "W 1.34 0.64 -2.15", "W -1.52 -0.71 -2.15", "W 0.86 -2.06 -2.15", "W -1.05 1.99 -2.15", "W 3.72 -0.71 -2.15", "W 1.81 3.34 -2.15", "W -2.00 -3.40 -2.15", "W -3.91 0.64 -2.15", "W 4.20 1.99 -2.15", "W 3.24 -3.40 -2.15", "W -0.57 4.68 -2.15", "W 0.38 -4.75 -2.15", "W -3.43 3.34 -2.15", "W -4.38 -2.06 -2.15", "W -0.09 -0.03 -4.40", "W 2.29 -1.38 -4.40", "W 0.38 2.66 -4.40", "W -0.57 -2.73 -4.40", "W -2.48 1.31 -4.40", "W 2.77 1.31 -4.40", "W -2.95 -1.38 -4.40"]}, "run_times": ["r²SCAN relaxation in VASP, 2 runs (130 atoms): 6,508 to 8,967 s each on 32 vCPUs (AMD EPYC).", "single points of a free atom or molecule in VASP, in several spin states (r²SCAN) (1 atoms): 32 s on 16 vCPUs (AMD EPYC).", "a leg of a r²SCAN trajectory in VASP (131 atoms): 9,331 s on 32 vCPUs (AMD EPYC).", "single points in VASP (r²SCAN, r²SCAN+rVV10, PBEsol, RPBE), 2 runs (130 to 131 atoms): 1,277 to 1,585 s each on 32 vCPUs (AMD EPYC, Intel Xeon).", "single points of a free atom or molecule in VASP, in several spin states (r²SCAN, r²SCAN+rVV10, PBEsol, RPBE) (1 atoms): 54 s on 16 vCPUs (AMD EPYC).", "r²SCAN single point in VASP, with Bader's charges by critic2 (130 atoms): 938 s on 32 vCPUs (AMD EPYC)."]}